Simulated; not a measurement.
{"formula": "LaPt2", "space_group": "Fd-3m", "property": "relaxed structure and ground state", "method": {"name": "MS2", "program": "VASP 6.6.1", "in_general": "The crystal is relaxed with density functional theory in VASP, a plane-wave PAW code, using MS2, a meta-GGA functional, with spin. DFT starts from a learned potential's guess (PET-MAD or PET-OMat) where that lies near the starting structure, and from the starting structure too where the guess goes far. A few collinear magnetic orders are tried wherever a moment survives, and the relaxation keeps the starting symmetry unless such an order lowers it. All this is at 0 K, for perfectly ordered crystals, without zero-point energy, spin–orbit coupling, a Hubbard U or long-range dispersion forces. VASP gives the energies, forces and stresses, and our own optimiser moves the atoms and the cell, with the stress corrected for the finite cutoff. In our tests, runs on one structure settled in states up to 0.17 eV per atom apart, and volumes were up to 8% too small."}, "values": {"volume_Å3_per_atom": 19.33, "density_g_per_cm3": 15.15, "formation_energy_eV_per_atom": -1.077, "band_gap_eV": 0.0, "magnetic_order": "none"}, "structure": {"origin_choice": 2, "cell": {"a": 7.742}, "sites": [["La", "8a", 0.125, 0.125, 0.125], ["Pt", "16d", 0.5, 0.5, 0.5]], "relaxed_in": "MS2", "starting_structure": "a measured one from the Crystallography Open Database", "before_relaxation": {"space_group": "Fd-3m", "origin_choice": 2, "cell": {"a": 7.781}, "sites": [["La", "8a", 0.125, 0.125, 0.125], ["Pt", "16d", 0.5, 0.5, 0.5]]}}, "measured": ["Measured at an unlisted temperature: a = 7.781 Å (Erdmann and Keller, Journal of Solid State Chemistry 7, 40, 1973; COD 1523578). The relaxed volume is 1.5% smaller."], "notes_on_the_results": {"notes": ["Relaxed LaPt₂: space group Fd-3m, 6 atoms in the primitive cell, 19.33 Å³ per atom, 15.15 g/cm³", "Neighbours: La has 12 Pt at 3.21 Å and 4 La at 3.35 Å. Pt has 6 Pt at 2.74 Å and 6 La at 3.21 Å [icosahedron].", "Formation energy: −1.077 eV per atom, from double hcp La (space group P6_3/mmc) and fcc Pt (space group Fm-3m).", "Magnetism: no moments. No lower state came from starting with parallel spins.", "Band gap (MS2): none, so it is a metal. The density of states at the Fermi level, averaged over about 0.1 eV, is 0.31 per eV per atom."]}, "run_times": {"this_calculation": ["VASP, MS2 single point, 4 runs (6 atoms): from 44 s (6×6×6 k-mesh, light settings) to 2.7 min (432 k-points) on 4 vCPUs (AMD EPYC), summing to 5.8 min.", "The learned potential PET-OMat, finite-difference Hessian to precondition DFT's relaxation (6 atoms): 8 s on 4 vCPUs (AMD EPYC).", "VASP, MS2 relaxation (6 atoms, 6×6×6 k-mesh, 3 steps): 3.6 min on 4 vCPUs (Intel Xeon).", "VASP, MS2 single point with band energies (6 atoms, 7×7×7 k-mesh, bands at 45 k-points): 3.7 min on 4 vCPUs (AMD EPYC).", "Together these used 53 vCPU-minutes."]}}